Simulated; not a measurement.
{"formula": "Ca6In2NS", "space_group": "Fm-3m", "property": "band gap and magnetic moments under pressure", "method": {"name": "r²SCAN+rVV10, from cells of slightly less and more volume with the shape and atoms relaxed, at 0 K", "program": "dft", "known_error": "In our tests of r²SCAN on nine mostly stiff crystals without moments, the gap's dE/d ln V was on average 1.0 eV from the measured one and its dE/dP 7 meV per GPa, though a soft crystal's error per GPa can be many times that, and those tests say nothing of a magnet's slopes."}, "notes": ["The remaining notes are on the crystal's structure and ground state.", "r²SCAN+rVV10 can choose the wrong magnetic order, or give one to a crystal that really has none."], "caution": "Some of these results are doubtful; see the notes after them.", "structure": {"cell": {"a": 10.226}, "sites": [["Ca", "24e", 0.2342, 0, 0], ["In", "8c", 0.25, 0.25, 0.25], ["N", "4a", 0, 0, 0], ["S", "4b", 0.5, 0.5, 0.5]], "relaxed_in": "r²SCAN+rVV10", "starting_structure": "a calculated one from the Alexandria database"}, "values": {"gap_slope_with_pressure_meV_per_GPa": -3.7, "gap_slope_with_log_volume_eV": 0.17, "least_direct_gap_slope_with_log_volume_eV": 0.17, "log_moment_slope_with_log_volume": 0.31, "hydrostatic_bulk_modulus_GPa": 45.8}, "ground_state": {"method": "r²SCAN+rVV10", "program": "dft", "energy_above_hull_meV_per_atom": 47, "band_gap_eV": 0.32, "magnetic_order": "antiferromagnetic"}, "notes_on_the_results": {"notes": ["With 1% less and more volume (steps of 0.01 in ln V), and the shape and atoms relaxed, in the same magnetic order, the pressure changes by +0.47 and −0.45 GPa, which is a bulk modulus of 45.8 GPa.", "The r²SCAN+rVV10 gap changes by −2 meV when squeezed and by +1 meV when stretched, so dE/d ln V is 0.17 eV and dE/dP is −3.7 meV per GPa.", "The gap stays direct, so the least direct gap has nearly the same slope.", "The integral of the spin density's size, which is 0.21 μB per atom, changes by −0.28% when squeezed and by +0.35% when stretched, so d ln m/d ln V is 0.31.", "A slope of under 1 eV in the volume is within the method's error, so even its sign is unsure.", "The remaining notes are on the crystal's structure and ground state.", "In its magnetic order, a distortion strains the crystal by up to 0.3% and shifts atoms by up to 0.01 Å, which is averaged out in the structure that is given.", "In r²SCAN+rVV10, a gap as narrow as this crystal's is often half the real one, or less."]}, "run_times": {"this_property": ["r²SCAN+rVV10 relaxation in a fixed cell, 5 runs (20 atoms, 108 k-points, spin-polarised): from 25 s (2 steps) to 73 s (3 steps) on 16 vCPUs (Intel Xeon), summing to 4.0 min.", "r²SCAN+rVV10 single point with band energies, 3 runs (20 atoms, 108 k-points, bands at 10 k-points, spin-polarised): 23 to 29 s each on 16 vCPUs (Intel Xeon), summing to 79 s.", "Together these used 84 vCPU-minutes."]}}